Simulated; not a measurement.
{"formula": "Li2Ni12P7", "space_group": "P-6", "property": "relaxed structure and formation energy", "method": {"name": "r²SCAN", "program": "dft", "known_error": "On compounds other than oxides and halides in our tests, it missed measured formation enthalpies by 0.06 eV per atom and volumes by 1.6% on average. Its competing phases and elements may have used any of our builds. Put on one zero, their energies agreed within 0.13 meV per atom in nine of ten, but about one magnetic run in fifty ended in another state."}, "notes": ["The hull is built from a list of measured and predicted phases of these elements, in the same method. Most of those were relaxed by a learned potential and then loosely by DFT, which in a few left the potential's cell as it was.", "In our tests the cohesive energies of 22 transition metals missed by 0.4 eV per atom on average, and a compound carries its elements' errors in proportion.", "The states at the Fermi level are averaged over about 0.1 eV.", "A label such as Li1 counts that element's sites, in the structure's order.", "The formation energy is relative to bcc Li, ferromagnetic fcc Ni and black P (measured enthalpies usually start from red P or else from white P, which lies higher).", "Our list of phases has no other structure of this formula, so none was compared."], "values": {"formation_energy_eV_per_atom": -0.61, "energy_above_hull_meV_per_atom": 0, "cohesive_energy_eV_per_atom": 4.55, "band_gap_eV": 0.0, "states_at_fermi_level_per_eV_per_atom": 0.52, "unenhanced_sommerfeld_coefficient_mJ_per_K2_per_mol_of_atoms": 1.24, "density_g_per_cm3": 6.39, "volume_Å3_per_atom": 11.57, "magnetic_order": "none", "dimensions_of_bonding": 3, "is_polar": false, "nearest_neighbours_Å": {"Ni–P": 2.15, "Li–P": 2.72}, "neighbours": {"Li1": "6 P at 2.75 Å [LiP₆ trigonal prism]", "Li2": "6 P at 2.72 Å [LiP₆ trigonal prism]", "Ni1 and Ni3": "4 P at 2.17 to 2.29 Å and 5 Ni at 2.50 to 2.72 Å [NiP₄ tetrahedron, angles 100 to 114°]", "Ni2": "4 P (1 at 2.15, 1 at 2.24 and 2 at 2.26 Å) and 7 Ni at 2.50 to 2.64 Å [NiP₄ tetrahedron, angles 98 to 115°]", "Ni4": "5 P (1 at 2.30, 2 at 2.45 and 2 at 2.51 Å) and 9 Ni at 2.63 to 2.95 Å", "P1": "9 Ni (3 at 2.15 and 6 at 2.45 Å) [PNi₉ tricapped trigonal prism]", "P2": "7 Ni at 2.17 to 2.51 Å and 2 Li at 2.72 Å", "P3": "7 Ni at 2.19 to 2.30 Å and 2 Li at 2.75 Å"}, "shortest_distances_of_other_pairs_Å": {"Li–Ni": 2.88, "Li–Li": 3.52}, "lowest_mixture_of_other_formulas": [{"formula": "LiNi3P2", "space_group": "Pm", "share_of_atoms": 0.571, "formation_energy_eV_per_atom": -0.647, "structure_is_from": "the Materials Project"}, {"formula": "Ni2P", "space_group": "Fm-3m", "share_of_atoms": 0.429, "formation_energy_eV_per_atom": -0.524, "structure_is_from": "Alexandria"}], "energy_above_that_mixture_meV_per_atom": -16}, "measured": ["Measured at an unlisted temperature: a = 9.037 Å and c = 3.584 Å (Izvestiya Akademii Nauk SSSR, Neorganicheskie Materialy 28, 991, 1992; COD 1536500). The relaxed volume is 4.1% smaller. In the measured cell, the relaxed fractional coordinates put every atom within 0.17 Å of its measured place. One Li atom's 6 nearest P in the measured crystal lie at a mean of 2.63 Å, and in the relaxed one the same atoms lie at a mean of 2.72 Å. One Ni atom's nearest Ni in the measured crystal lies at 2.43 Å, and in the relaxed one those two lie 2.51 Å apart. Either the calculation or the measurement may be at fault, since published coordinates are often much less sure than the cell.", "Measured: volume 12.07 Å³/atom (diffraction)."], "structure": {"cell": {"a": 8.932, "c": 3.517}, "sites": [["Li", "1a", 0, 0, 0], ["Li", "1d", "1/3", "2/3", 0.5], ["Ni", "3j", 0.1011, 0.3937, 0], ["Ni", "3j", 0.3895, 0.2151, 0], ["Ni", "3k", 0.0503, 0.7677, 0.5], ["Ni", "3k", 0.5401, 0.1138, 0.5], ["P", "1e", "2/3", "1/3", 0], ["P", "3j", 0.0847, 0.6281, 0], ["P", "3k", 0.2537, 0.0403, 0.5]], "relaxed_in": "r²SCAN", "before_relaxation": {"source": "a measured one from the Crystallography Open Database", "space_group": "P-6", "cell": {"a": 9.037, "c": 3.584}, "sites": [["Li", "1a", 0, 0, 0], ["Li", "1d", "1/3", "2/3", 0.5], ["Ni", "3j", 0.0887, 0.3953, 0], ["Ni", "3j", 0.3767, 0.2084, 0], ["Ni", "3k", 0.0367, 0.7673, 0.5], ["Ni", "3k", 0.5406, 0.1063, 0.5], ["P", "1e", "2/3", "1/3", 0], ["P", "3j", 0.1057, 0.6353, 0], ["P", "3k", 0.2567, 0.0434, 0.5]]}}, "notes_on_the_results": {"notes": ["DFT reaches this structure both by itself and after a learned potential has taken the relaxation's first steps. No distortion of lower symmetry was looked for, except any that an order of spins or orbitals brings, so the crystal may be unstable against one.", "Through its 6 P, each Li shares faces with 2 Li, edges with 12 Ni, and corners with 18 Ni. Through their 4 P, Ni1 and Ni3 each share edges with 3 Li and 5 Ni, and corners with 2 Li and 14 Ni (Ni–P–Ni 100 to 143°). Through its 4 P, Ni2 shares edges with 1 Li and 7 Ni, and corners with 4 Li and 12 Ni (Ni–P–Ni 102 to 143°). Through its 5 P, Ni4 shares edges with 1 Li and 11 Ni, and corners with 4 Li and 12 Ni (Ni–P–Ni 110 to 139°).", "The Ni₂P in the mixture lies 33 meV per atom below a measured form, which is in space group P-62m (COD 1537576).", "The relaxed crystal is itself among the listed phases, one from the Materials Project, and the Materials Project or the COD lists a sample in its space group.", "No lower state came from starting with parallel or opposed spins."]}, "run_times": {"relaxation_and_ground_state": ["r²SCAN single point, 16 runs: from 19 s to 96 s (both of those: 21 atoms, 160 k-points, spin-polarised, light settings) on 4 vCPUs, summing to 13 min.", "r²SCAN relaxation (21 atoms, 275 k-points, 5 steps): 46 s on 4 vCPUs (Intel Xeon 6975P-C).", "r²SCAN relaxation (21 atoms, 72 k-points, 5 steps): 13 s on 16 vCPUs (AMD EPYC).", "r²SCAN single point with band energies (21 atoms, 275 k-points, bands at 144 k-points): 77 s on 4 vCPUs (Intel Xeon 6975P-C).", "Together these used 63 vCPU-minutes."]}}